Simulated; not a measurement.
{"formula": "PbAu2S4", "space_group": "I4_1/a", "property": "Bader charges", "method": {"name": "r²SCAN, with Bader's analysis of the density", "program": "our DFT code", "known_error": "In our tests on over 100 crystals, our DFT code's and VASP's mean charges of an element differed by 0.01 e in the median, and by about 0.3 e at most, in perchlorates, where our DFT code's match a calculation with all the electrons."}, "notes": ["A Bader charge is not an oxidation state: in a salt it's usually smaller, and in an alloy it also counts how the atoms share the space.", "Our own script averages the atoms' charges, and gives any maximum of the density on a bond between two like atoms of a non-metal or metalloid to those atoms.", "The values leave out spin–orbit coupling.", "The remaining notes are on the crystal's structure and ground state.", "Without spin–orbit coupling, the gap in r²SCAN of a compound of Pb, Bi or Po can be far wider than the real one, as it is in PbTe and Bi₂Te₃."], "structure": {"origin_choice": 2, "cell": {"a": 7.188, "c": 12.123}, "sites": [["Pb", "4a", 0, 0.25, 0.125], ["Au", "8d", 0, 0, 0.5], ["S", "16f", 0.1444, 0.0339, 0.3248]], "relaxed_in": "r²SCAN", "starting_structure": "a guess, made by putting other elements into another crystal's structure, and relaxing or resizing it with learned potentials"}, "values": {"mean_charges_e": {"Pb": 1.14, "Au": 0.43, "S": -0.5}, "mean_basin_volumes_Å3": {"Pb": 23.3, "Au": 20.4, "S": 23.1}}, "ground_state": {"method": "r²SCAN", "program": "our DFT code", "energy_above_hull_meV_per_atom": 12, "magnetic_order": "none"}, "run_times": {"this_property": ["Our DFT code, r²SCAN single point with Bader charges (14 atoms, 128 k-points): 27 s on 4 vCPUs (Intel Xeon)."]}}